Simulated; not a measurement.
{"formula": "BaSr2TeO6", "space_group": "R-3", "property": "effective masses", "method": {"name": "r²SCAN without spin–orbit coupling or phonons, as the bare bands' conductivity masses, averaged over each edge's carriers at 300 K", "program": "The DFT code and BoltzTraP2 26.3.1", "known_error": "In our tests against HSE06 with spin–orbit coupling, r²SCAN's mean masses were 8% off for the electrons of 12 semiconductors and 13% off for the holes of nine, which were mostly too light."}, "notes": ["A carrier's mass is the harmonic mean over directions.", "The distance to the next band is the least at one k-point, among the states within 0.1 eV of the edge.", "Coordinates of k are in the reciprocal axes of the conventional cell.", "The remaining notes are on the crystal's structure and ground state.", "The gap in r²SCAN is typically 20 to 30% too narrow, by our tests."], "structure": {"cell": {"a": 6.234, "c": 14.43}, "sites": [["Ba", "3a", 0, 0, 0], ["Sr", "6c", 0, 0, 0.2692], ["Te", "3b", 0, 0, 0.5], ["O", "18f", 0.0247, 0.2636, 0.5789]], "relaxed_in": "r²SCAN", "starting_structure": "a calculated one from the Open Quantum Materials Database"}, "values": {"electron_mass_mₑ": 0.47, "electron_masses_by_direction_mₑ": {"in the ab plane": 0.46, "along c": 0.48}, "electron_density_of_states_mass_mₑ": 0.45, "effective_density_of_conduction_states_at_300_K_per_cm3": 7.7e+18, "conduction_bottom_at": "Γ", "distance_to_the_next_conduction_band_eV": 0.95, "hole_mass_mₑ": 2.8, "hole_masses_by_direction_mₑ": {"in the ab plane": 2.5, "along c": 3.6}, "hole_density_of_states_mass_mₑ": 5.3, "effective_density_of_valence_states_at_300_K_per_cm3": 3.1e+20, "valence_top_at": "zone-boundary point k = (0.5, 0, 0.5)", "distance_to_the_next_valence_band_eV": 0.12}, "ground_state": {"method": "r²SCAN", "program": "dft", "energy_above_hull_meV_per_atom": 97, "magnetic_order": "none"}, "run_times": {"this_property": ["r²SCAN single point with band energies, 3 runs (10 atoms, 4×4×4 k-mesh): from 8 s (bands at 3 k-points) to 19 s (bands at 60 k-points) on 4 vCPUs (Intel Xeon), summing to 44 s.", "r²SCAN single point with band energies, 3 runs (10 atoms, 4×4×4 k-mesh): from 8 s to 12 s (both of those: bands at 320 k-points) on 16 vCPUs (Intel Xeon), summing to 31 s.", "BoltzTraP2, band interpolation and Boltzmann transport (10 atoms, 4 bands, 425 irreducible k-points): 22 s on 4 vCPUs (Intel Xeon).", "Together these used 13 vCPU-minutes."]}}